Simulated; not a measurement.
{"formula": "Ti10VBi5", "space_group": "I422", "property": "altermagnetism and spin splitting", "method": {"name": "r²SCAN", "program": "dft", "known_error": "Its classing of a given order agreed with a second analysis for all 137 antiferromagnets in our tests, so it is as sure as the calculated order and structure."}, "notes": ["The values leave out spin–orbit coupling.", "The remaining notes are on the crystal's structure and ground state.", "r²SCAN can give a metal moments that are too large, or that the real one lacks, and can choose the wrong order."], "structure": {"cell": {"a": 10.73, "c": 5.403}, "sites": [["Ti", "4c", 0, 0.5, 0], ["Ti", "16k", 0.074, 0.2189, 0.226], ["V", "2a", 0, 0, 0], ["Bi", "2b", 0, 0, 0.5], ["Bi", "8j", 0.1644, 0.6644, 0.25]], "relaxed_in": "r²SCAN", "starting_structure": "a calculated one, made by putting other elements into a structure from the Materials Project or the Crystallography Open Database and relaxing it with the learned potential PET-OMat"}, "values": {"is_altermagnet": false, "largest_spin_moment_within_a_sphere_μB": 1.51}, "ground_state": {"method": "r²SCAN", "program": "dft", "energy_above_hull_meV_per_atom": 49, "magnetic_order": "antiferromagnetic"}, "notes_on_the_results": {"notes": ["In the calculated order, spins are opposed in all of the V–V pairs at 5.40 Å. The real crystal's pattern can be another.", "It isn't an altermagnet, since a translation takes one spin's atoms to the other's, which makes the two spins' bands the same at every k-point. None of the orders that were searched is one."]}}